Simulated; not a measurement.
{"formula": "Pb2CrF7", "space_group": "P2_1/c", "property": "refractive index and optical absorption", "method": {"name": "r²SCAN+U by independent particles, moved to HSE06's gap, without excitons, local fields, phonons or spin–orbit coupling", "program": "dft", "known_error": "We have no test on magnets, and in our tests on 54 other crystals with direct gaps over 1.2 eV, it missed the refractive index measured below the gap by 3% on average."}, "notes": ["In a magnet one shift for all transitions is crude, and those within an ion's own shell, which colour many such crystals, are missing. If p, d or f levels of Pb form a band edge, spin–orbit coupling mixes them, which can brighten a weak or forbidden transition, though not one that parity forbids, and can shrink the spread between polarisations.", "Spin–orbit coupling, which is left out, narrows the band gap by an estimated 0.20 eV, and may move the onsets by as much.", "The onsets share the error of HSE06's gap. In our tests on 44 magnetic insulators of 3d metals, HSE06 missed the measured gap, mostly an edge of absorption, by 0.7 eV on average, and was usually too wide.", "Coordinates of k are in the reciprocal axes of the conventional cell.", "The remaining notes are on the crystal's structure and ground state.", "In our tests on five chlorides and bromides, the gap in r²SCAN with a U was up to 1.5 eV too narrow. We have tested no fluoride, whose gap may be several eV too narrow.", "With spin–orbit coupling a gap in r²SCAN+U is usually too narrow, so it needn't be nearer the real one than the gap without.", "r²SCAN+U can choose the wrong magnetic order, or give one to a crystal that really has none."], "caution": "The crystal's structure or ground state is in some doubt; see the notes after the results.", "values": {"refractive_index_at_long_wavelengths": 1.72, "electronic_permittivity": 2.97, "refractive_index_at_589_nm": 1.75, "refractive_index_at_589_nm_by_polarisation": {"at 38° from c": 1.73, "along b": 1.75, "at 39° from a": 1.75}, "birefringence_at_long_wavelengths": 0.016, "birefringence_at_589_nm": 0.017, "abbe_number": 47, "onset_of_direct_absorption_at_1_per_μm_eV": 5.27, "onset_above_band_gap_eV": 0.19, "onset_of_direct_absorption_at_10_per_μm_eV": 6.75, "direct_absorption_at_589_nm_per_μm": 0, "efficiency_of_an_ideal_solar_cell_0.5_μm_thick_by_direct_absorption_percent": 0.0}, "structure": {"cell": {"a": 5.47, "b": 11.262, "c": 9.47, "beta": 91.2}, "sites": [["Pb", "4e", 0.2181, 0.1896, 0.0558], ["Pb", "4e", 0.241, 0.5606, 0.1376], ["Cr", "4e", 0.3008, 0.6329, 0.7055], ["F", "4e", 0.04, 0.7403, 0.7566], ["F", "4e", 0.0862, 0.0022, 0.1964], ["F", "4e", 0.1178, 0.1125, 0.505], ["F", "4e", 0.2103, 0.674, 0.5161], ["F", "4e", 0.4029, 0.5952, 0.8948], ["F", "4e", 0.4421, 0.0352, 0.8565], ["F", "4e", 0.471, 0.2368, 0.288]], "relaxed_in": "r²SCAN+U (U = 1 eV on Cr)", "starting_structure": "a measured one from the Crystallography Open Database"}, "ground_state": {"method": "r²SCAN+U", "program": "dft", "energy_above_hull_meV_per_atom": 0, "magnetic_order": "ferromagnetic", "kind_of_order_is_decided_in_this_method": false}, "notes_on_the_results": {"notes": ["Every transition is moved up by 1.46 eV, which makes the least direct gap 5.08 eV, as in HSE06. That is also its band gap.", "The transition across r²SCAN+U's least direct gap, at the zone-boundary point k = (0.5, 0, 0), is forbidden or nearly so: its Kane energy 2|p|²/m is under 0.01 eV. The first transition at that point whose mean Kane energy is 1 eV or more lies 1.88 eV higher.", "Some polarisation reaches 1 per μm at 5.24 eV, and at 5.51 eV all of them do, a spread of 0.27 eV. The first polarisation lies at 42° from a and the last along b, 90° apart.", "Up to 12 eV, the mean ε₂, smoothed by 0.1 eV, has peaks of 0.17 at 5.6 eV and 5.7 at 9.4 eV.", "The remaining notes are on the crystal's structure and ground state.", "The magnetic order is undecided, since the lowest states are too close to rank with confidence.", "The gap depends on the order: in r²SCAN+U and on the same k-points, another state, with opposed spins and no net moment, has a gap that is 0.18 eV wider.", "The ground state's band edges weren't searched for again with spin–orbit coupling, so its gap with that may be too wide."]}, "run_times": {"this_property": ["HSE06 single point with band energies (40 atoms, 8 k-points, bands at 4 k-points, spin-polarised): 80 s on 16 vCPUs (AMD EPYC).", "r²SCAN+U single point with independent-particle optics (40 atoms, 64 k-points, 331 bands, k·p interpolation between the k-points, spin-polarised): 3.7 min on 16 vCPUs (AMD EPYC).", "r²SCAN+U single point with independent-particle optics (40 atoms, 64 k-points, 1 k-point for the optics, 90 empty bands, spin-polarised): 2.3 min on 16 vCPUs (AMD EPYC).", "Together these used 2.0 vCPU-hours."]}}